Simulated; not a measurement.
{"formula": "PrNi4B", "space_group": "P6/mmm", "property": "surface energy and work function", "of": {"face": "(1 0 -1 1)", "termination": "half a plane of Pr, with Ni at 0.62 Å beneath it as cut"}, "method": {"name": "r²SCAN on a slab", "program": "our DFT code", "known_error": "In our r²SCAN tests, work functions were 0.2 eV too low on average and up to 0.7 (37 faces of 16 crystals), and five elements' mean surface energies within 21% of measurement; compounds' are untested."}, "notes": ["The slab has no spin, so any moment that Ni would take up at the face is left out.", "The surface stress is rough: in our test on one face of a metal, it went from 0.8 to 1.9 N/m with the mesh and the thickness.", "The cut leaves half of one plane on each side, and a face that ends in a whole plane can have very different values.", "The cut breaks 29.0 Pr–Ni (2.90 to 3.24 Å), 24.2 Ni–Ni (2.50 to 2.92 Å), 7.2 Pr–B (2.92 Å), 4.8 Ni–B (2.04 Å) and 2.4 Pr–Pr (3.46 Å) bonds per nm², for the two new faces together.", "The slab is bare and stoichiometric. A learned potential (PET-OMat) chose its cut and starting positions, from which r²SCAN relaxed it. A reconstruction may have been missed, and no other thickness was tried.", "The remaining notes are on the crystal's structure and ground state.", "Pr is calculated as trivalent, with its 4f electrons held in the core, so their moment and levels are left out. Its PAW file is pslibrary's, regenerated with an added f projector that was set by agreement with VASP."], "structure": {"cell": {"a": 5.056, "c": 6.917}, "sites": [["Pr", "1a", 0, 0, 0], ["Pr", "1b", 0, 0, 0.5], ["Ni", "2c", "1/3", "2/3", 0], ["Ni", "6i", 0.5, 0, 0.2938], ["B", "2d", "1/3", "2/3", 0.5]], "relaxed_in": "r²SCAN", "starting_structure": "a calculated one from the Materials Project", "slab": {"atoms": 72, "thickness_A": 11.1, "surface_cell": {"a": 8.57, "b": 10.11, "gamma": 107.2}}}, "values": {"surface_energy_J_per_m2": 1.87, "work_function_eV": 3.47, "tensile_surface_stress_averaged_over_directions_N_per_m": 1.9, "outer_atoms_move_out_from_slab_middle_A": {"Pr": 0.1}}, "ground_state": {"method": "r²SCAN", "program": "our DFT code", "energy_above_hull_meV_per_atom": 0, "magnetic_order_without_4f_moments": "none"}, "notes_on_the_results": {"notes": ["Another cut of this face gives 1.91 J/m², as the mean of its two sides."]}, "run_times": {"this_property": ["The learned potential PET-OMat, first guess at the structure, which DFT may not use (12 atoms): 13 s on 4 vCPUs (Intel Xeon).", "The learned potential PET-OMat, screening and relaxations of candidate slabs, 3 runs (at most 112 atoms): from 63 s (1 face) to 2.7 min (12 faces) on 16 vCPUs (AMD EPYC), summing to 5.3 min.", "Our DFT code, r²SCAN relaxation in a fixed cell, 4 runs (cell with vacuum, 5 steps): from 22 s (24 atoms, 64 k-points) to 2.7 min (36 atoms, 48 k-points) on 16 vCPUs, summing to 6.8 min.", "Our DFT code, r²SCAN single point, 6 runs: from 16 s (24 atoms, 121 k-points, cell with vacuum) to 4.3 min (36 atoms, 88 k-points, cell with vacuum) on 16 vCPUs, summing to 12 min.", "Our DFT code, r²SCAN single point, 2 runs (12 atoms): 28 s (1,210 k-points) and 94 s (1,320 k-points) on 4 vCPUs (Intel Xeon).", "Together these used 6.7 vCPU-hours.", "These runs were for 4 cuts of its faces together."]}}